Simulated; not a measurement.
{"subject": "Si with Al on 1.56% of the Si sites (7.7×10²⁰ cm⁻³)", "series": ["Dopants on 1.56% of the Si sites of Si (7.7×10²⁰ cm⁻³)", "Al in Si"], "host": {"name": "Si", "space_group": "Fd-3m", "conventional_vectors_ang": {"a": [5.444, 0.0, 0.0], "b": [0.0, 5.444, 0.0], "c": [0.0, 0.0, 5.444]}, "about": "Its lattice was relaxed beforehand in our DFT code, with r²SCAN.", "conduction_edge_at": "0.83 of the way from Γ to X", "valence_edge_at": "Γ"}, "cell": {"about": "One neutral dopant in a periodic cell with the undoped lattice, so the dopants form an ordered array, all of them substitutional, with no pairs, clusters or compensating defects. It doesn't show whether so much can be dissolved, or how much of it would be active in a real sample. In particular, one neutral dopant can't form a negative DX centre by taking another's electron.", "formula": "Si63Al", "nearest_dopants_apart_ang": 10.9, "vectors_ang": [[10.889, 0.0, 0.0], [0.0, 10.889, 0.0], [0.0, 0.0, 10.889]]}, "structure": {"method": "r²SCAN in VASP 6.6.1 (our patched build), on a k-mesh of 3×3×3, through Γ, with our own optimiser. PBEsol first relaxed 6 starts with no symmetry in a cell of 64 atoms: the dopant on its site, with its neighbours moved out or in, with a bond broken in either of two ways, and shaken. r²SCAN then relaxed the lowest few there, each with the symmetry that it nearly had, and the best once more with no symmetry and a bond stretched. A form with less symmetry is taken only if it's lower by about 0.03 eV. In r²SCAN, a dopant whose valence differs from the replaced atom's began with a moment, and unless one is given lost it, or was lower without it. A hybrid's own relaxation, which wasn't run, might trap a carrier that this leaves free.", "site": "Si site, beside 4 Si", "point_group": "-43m", "keeps_the_site's_symmetry": true, "dopant's_move_ang": 0.0, "bonds_ang": ["Si 2.417", "Si 2.417", "Si 2.417", "Si 2.417"], "the_replaced_atom's_bonds_ang": ["Si 2.357", "Si 2.357", "Si 2.357", "Si 2.357"], "atoms_near_the_dopant_ang": ["Al 0.000 0.000 0.000", "Si -1.395 -1.395 -1.395", "Si -1.395 1.395 1.395", "Si 1.395 -1.395 1.395", "Si 1.395 1.395 -1.395", "Si -0.012 2.731 2.731", "Si 0.012 2.731 -2.731", "Si 0.012 -2.731 2.731", "Si -0.012 -2.731 -2.731", "Si 2.731 -0.012 2.731", "Si 2.731 0.012 -2.731", "Si 2.731 2.731 -0.012", "Si 2.731 -2.731 0.012", "Si -2.731 0.012 2.731", "Si -2.731 -0.012 -2.731", "Si -2.731 2.731 0.012", "Si -2.731 -2.731 -0.012"]}, "lattice_strain": {"method": "r²SCAN in VASP 6.6.1 (our patched build): the doped cell's stress, less the undoped cell's and corrected for the plane waves' cutoff and the forces left on its atoms, over the host's stiffness. This is the strain that would free the cell, to first order, averaged over the dopant's orientations. It includes the free carriers' own effect. The bands below are at the undoped lattice, and the gap's further change is the undoped host's under this strain, in r²SCAN.", "known_error": "Against measured lattices, for 17 dopants in Si, Ge, diamond, GaAs, GaSb and two oxides, the median error in the strain over the dopants' density was 0.25 Å³, or 9%, with every sign right, which passed our check. In those oxides, Nb's in SrTiO₃ was 1% too large, and Sn's in In₂O₃ 37% too small. It has no layered host.", "mean_linear_strain_percent": 0.14, "linear_strain_over_the_dopants'_density_ang3": 1.8, "gap's_further_change_eV": 0.007}, "bands": {"method": "Each method is a self-consistent run in VASP 6.6.1 (our patched build) on the structure above, with a Gaussian smearing of 0.08 eV and no spin–orbit coupling. Our own script unfolds its orbitals by projecting them on the host's Bloch states. A doped cell's band edge is where most of the weight of the host's edge state has gone, so the dopant's own states may lie in the gap beyond it. Where the dopant splits degenerate states, an edge or valley is the mean of those that fold onto one k-point of the cell. Changes are from the same cell with no dopant, and an edge's own shift is against the mean potential at the cores of the host's atoms beyond the dopant's neighbours. A share on an atom is that of the weight within all the atoms' spheres. Carriers count as free where over half of their orbital (or 35%, if that gives a whole number of them) lies on the host's few states nearest the edge, or nearly all on its nearest dozen, and the edge itself holds some. Two filled orbitals that share one such state evenly count as one. The plane waves reach 330 eV, with the PAW files Al_GW and Si_GW. The undoped host's Fermi surface for that many carriers comes from fine k-meshes of its primitive cell, in the same method, at 0 K, and gives the rigid bands' values. The unfolded band's shift and slope at 4 pairs of k-points then give the values with the dopant, and those with the same carriers in a uniform background in its place. Those points lie away from the array's Bragg planes, on HSE06's surface for the nearest of 0.5, 1, 2 or 3 carriers in the cell. An ordered array also slows an orbital just by mixing in the host's states that it folds nearby, as a random alloy wouldn't. So the slope is divided by that which the same mixture of up to 14 of the nearest would have in the rigid bands. The Fermi level and the edges keep the array's repulsion between those states, except among nearly level ones, whose mean is taken. The optical mass is ne²/ε₀ωp², with ωp unscreened, so a measured plasma edge lies lower by about √ε∞. It has no enhancement by phonons. None of these functionals has the carriers' dynamical screening, which narrows a real doped crystal's gap, and only the hybrid has part of their exchange. The array folds host states near the valence edge onto each other, and the dopant's self-consistent potential mixes them. The scattering potential is the root-mean-square matrix element between those that first become nearly level, about 0.29 eV from the edge and 0.58 Å⁻¹ apart, times the cell's volume. Where a second band is nearly level at the same wavevector, the mean includes the element with it too, which may be zero by symmetry. In the Born approximation the rate of scattering between them goes as its square. It isn't a mobility, and says nothing of scattering between other states. It's left out where the dopant mixes them strongly with further levels.", "known_error": "The masses missed our check against measured plasma energies: for 10 pairs of host and dopant, HSE06's median error was 32%, and the meta-GGAs' 19 to 34%. In HSE06, Mo in In₂O₃ got no mass, and counts as a miss. P in Ge was within 1%, Sn in In₂O₃ about 10% too light, C in GaAs 45% too heavy, and Nb in SrTiO₃ 65% too light. Two labs' masses for Al in ZnO themselves differ by a factor of 1.8. The rise of the absorption edge, or of the Fermi level over the valence edge, missed our check: for 10 donors in oxides and GaN, HSE06's was always above the measured one, by a median of 0.24 eV, or 82%, and the meta-GGAs' by 0.23 to 0.29 eV. It had the right order in 39 of the 41 pairs of one lab's samples that differ by over 0.05 eV. The gap's narrowing by carriers missed our check: for Si in β-Ga₂O₃ and Zn in GaAs, HSE06 gave only about 12% of that inferred from measurements, and the meta-GGAs about 5%. In our tests on F in ZnO and Al in Si, a cutoff of 620 eV with finer grids moved the meta-GGAs' change of gap, Fermi level and mass by at most 1%. For Al in 54 atoms of Si, a finer k-mesh moved HSE06's by 3%, 1% and under 1%. The array's shape matters. For 147 dopants in two shapes of cell, scaled to one concentration, r²SCAN's change of gap differed by a median of 0.012 eV (28% of it), and for one in ten by over 0.04 eV, or more than its own size. Between two shapes of cell, for 120 donors and acceptors in r²SCAN, the dopant's effect on the Fermi level differed by a median of 0.006 eV (2% of its depth), and for one in ten by over 0.04 eV (9%). Its effect on the mass differed by under 4% of the mass for nine in ten.", "HSE06, a screened hybrid": {"k_mesh": "2×2×2, shifted off Γ", "spin": "It was run without spin.", "outcome": "Each dopant gives 1 free hole to the host's valence band, or 7.7×10²⁰ cm⁻³.", "undoped_gap_eV": 1.142, "gap_change_eV": -0.096, "conduction_edge": {"shift_eV": 0.051, "weight_kept_percent": 99, "on_the_dopant_percent": 1.0}, "valence_edge": {"shift_eV": 0.147, "weight_kept_percent": 94, "on_the_dopant_percent": 3.3}, "free_holes": {"with_the_dopant": {"fermi_level_below_the_valence_edge_eV": 0.241, "fermi_level_below_the_conduction_edge_eV": 1.287, "optical_mass_in_electron_masses": 0.369, "unscreened_plasma_energy_eV": 1.7}, "undoped_in_a_uniform_background": {"gap_change_eV": -0.007, "fermi_level_below_the_valence_edge_eV": 0.259, "optical_mass_in_electron_masses": 0.362, "unscreened_plasma_energy_eV": 1.72}, "undoped_with_rigid_bands": {"fermi_level_below_the_valence_edge_eV": 0.254, "optical_mass_in_electron_masses": 0.364, "unscreened_plasma_energy_eV": 1.71, "states_at_the_fermi_level_per_eV_cm3": 4.7e+21}}, "band_at_the_fermi_surface": {"slope_over_the_undoped_band's": 0.99, "at_each_pair_of_k_points": [0.99, 0.99, 0.99, 0.98], "with_only_the_seven_nearest_put_down_to_the_array": 0.95, "with_the_array's_own_slowing": 0.92, "weight_kept_percent": 87, "on_the_dopant_percent": 4.2, "mostly_in_its_shell": "p", "on_the_replaced_atom_when_undoped_percent": 1.6}, "scattering_potential_for_holes_eV_ang3": 81.0}, "r²SCAN, a meta-GGA": {"k_mesh": "6×6×6, shifted off Γ", "spin": "It was run without spin.", "outcome": "Each dopant gives 1 free hole to the host's valence band, or 7.7×10²⁰ cm⁻³.", "undoped_gap_eV": 0.779, "gap_change_eV": -0.068, "conduction_edge": {"shift_eV": 0.054, "weight_kept_percent": 99, "on_the_dopant_percent": 0.9}, "valence_edge": {"shift_eV": 0.122, "weight_kept_percent": 94, "on_the_dopant_percent": 3.2}, "free_holes": {"with_the_dopant": {"fermi_level_below_the_valence_edge_eV": 0.24, "fermi_level_below_the_conduction_edge_eV": 0.951, "optical_mass_in_electron_masses": 0.368, "unscreened_plasma_energy_eV": 1.7}, "undoped_in_a_uniform_background": {"gap_change_eV": 0.016, "fermi_level_below_the_valence_edge_eV": 0.257, "optical_mass_in_electron_masses": 0.36, "unscreened_plasma_energy_eV": 1.72}, "undoped_with_rigid_bands": {"fermi_level_below_the_valence_edge_eV": 0.257, "optical_mass_in_electron_masses": 0.359, "unscreened_plasma_energy_eV": 1.72, "states_at_the_fermi_level_per_eV_cm3": 4.7e+21}, "rigid_bands'_change_with_spin_orbit_coupling": {"fermi_level's_depth_eV": 0.015, "optical_mass_percent": 2}}, "band_at_the_fermi_surface": {"slope_over_the_undoped_band's": 0.98, "at_each_pair_of_k_points": [0.98, 0.98, 0.98, 0.97], "with_only_the_seven_nearest_put_down_to_the_array": 0.95, "with_the_array's_own_slowing": 0.92, "weight_kept_percent": 87, "on_the_dopant_percent": 4.2, "mostly_in_its_shell": "p", "on_the_replaced_atom_when_undoped_percent": 1.6}, "scattering_potential_for_holes_eV_ang3": 76.0}, "TASK, a meta-GGA made for band gaps": {"k_mesh": "6×6×6, shifted off Γ", "spin": "It was run without spin.", "outcome": "Each dopant gives 1 free hole to the host's valence band, or 7.7×10²⁰ cm⁻³.", "undoped_gap_eV": 1.024, "gap_change_eV": -0.072, "conduction_edge": {"shift_eV": 0.059, "weight_kept_percent": 99, "on_the_dopant_percent": 0.9}, "valence_edge": {"shift_eV": 0.131, "weight_kept_percent": 94, "on_the_dopant_percent": 3.0}, "free_holes": {"with_the_dopant": {"fermi_level_below_the_valence_edge_eV": 0.272, "fermi_level_below_the_conduction_edge_eV": 1.223, "optical_mass_in_electron_masses": 0.335, "unscreened_plasma_energy_eV": 1.79}, "undoped_in_a_uniform_background": {"gap_change_eV": 0.017, "fermi_level_below_the_valence_edge_eV": 0.29, "optical_mass_in_electron_masses": 0.328, "unscreened_plasma_energy_eV": 1.81}, "undoped_with_rigid_bands": {"fermi_level_below_the_valence_edge_eV": 0.29, "optical_mass_in_electron_masses": 0.327, "unscreened_plasma_energy_eV": 1.81, "states_at_the_fermi_level_per_eV_cm3": 4.2e+21}}, "band_at_the_fermi_surface": {"slope_over_the_undoped_band's": 0.98, "at_each_pair_of_k_points": [0.98, 0.98, 0.98, 0.97], "with_only_the_seven_nearest_put_down_to_the_array": 0.95, "with_the_array's_own_slowing": 0.92, "weight_kept_percent": 88, "on_the_dopant_percent": 3.9, "mostly_in_its_shell": "p", "on_the_replaced_atom_when_undoped_percent": 1.6}, "scattering_potential_for_holes_eV_ang3": 82.0}, "LAK, a meta-GGA made for gaps and bonding": {"k_mesh": "6×6×6, shifted off Γ", "spin": "It was run without spin.", "outcome": "Each dopant gives 1 free hole to the host's valence band, or 7.7×10²⁰ cm⁻³.", "undoped_gap_eV": 1.137, "gap_change_eV": -0.076, "conduction_edge": {"shift_eV": 0.056, "weight_kept_percent": 99, "on_the_dopant_percent": 0.9}, "valence_edge": {"shift_eV": 0.132, "weight_kept_percent": 93, "on_the_dopant_percent": 3.6}, "free_holes": {"with_the_dopant": {"fermi_level_below_the_valence_edge_eV": 0.234, "fermi_level_below_the_conduction_edge_eV": 1.295, "optical_mass_in_electron_masses": 0.386, "unscreened_plasma_energy_eV": 1.66}, "undoped_in_a_uniform_background": {"gap_change_eV": 0.016, "fermi_level_below_the_valence_edge_eV": 0.254, "optical_mass_in_electron_masses": 0.376, "unscreened_plasma_energy_eV": 1.69}, "undoped_with_rigid_bands": {"fermi_level_below_the_valence_edge_eV": 0.254, "optical_mass_in_electron_masses": 0.375, "unscreened_plasma_energy_eV": 1.69, "states_at_the_fermi_level_per_eV_cm3": 4.8e+21}}, "band_at_the_fermi_surface": {"slope_over_the_undoped_band's": 0.97, "at_each_pair_of_k_points": [0.97, 0.97, 0.98, 0.97], "with_only_the_seven_nearest_put_down_to_the_array": 0.93, "with_the_array's_own_slowing": 0.9, "weight_kept_percent": 85, "on_the_dopant_percent": 4.7, "mostly_in_its_shell": "p", "on_the_replaced_atom_when_undoped_percent": 1.6}, "scattering_potential_for_holes_eV_ang3": 84.0}, "agreement": "The methods agree on the number of free carriers. At the undoped lattice the gap narrows in HSE06, r²SCAN, TASK and LAK. Against the rigid bands', the optical mass changes by no more than 8% in HSE06, r²SCAN, TASK and LAK."}, "run_times": ["PBEsol relaxation of a doped cell in VASP, 6 runs (64 atoms): 161 to 287 s each on 8 vCPUs (AMD EPYC, Intel Xeon).", "r²SCAN relaxation of a doped cell in VASP (64 atoms): 528 s on 16 vCPUs (AMD EPYC).", "r²SCAN relaxation of a doped cell in VASP (64 atoms): 911 s on 32 vCPUs (AMD EPYC).", "r²SCAN bands of the doped cell in VASP (64 atoms): 502 s on 16 vCPUs (AMD EPYC).", "r²SCAN stress of the doped cell in VASP (64 atoms): 541 s on 16 vCPUs (AMD EPYC).", "r²SCAN stress of the undoped cell in VASP (64 atoms): 514 s on 16 vCPUs (AMD EPYC).", "r²SCAN bands of the undoped cell in VASP (64 atoms): 551 s on 16 vCPUs (AMD EPYC).", "r²SCAN bands of the undoped cell with carriers in a uniform background in VASP (64 atoms): 465 s on 16 vCPUs (AMD EPYC).", "TASK bands of the doped cell in VASP (64 atoms): 617 s on 16 vCPUs (AMD EPYC).", "TASK bands of the undoped cell in VASP (64 atoms): 495 s on 16 vCPUs (AMD EPYC).", "TASK bands of the undoped cell with carriers in a uniform background in VASP (64 atoms): 505 s on 16 vCPUs (AMD EPYC).", "LAK bands of the doped cell in VASP (64 atoms): 511 s on 16 vCPUs (Intel Xeon).", "LAK bands of the undoped cell in VASP (64 atoms): 468 s on 16 vCPUs (AMD EPYC).", "LAK bands of the undoped cell with carriers in a uniform background in VASP (64 atoms): 487 s on 16 vCPUs (Intel Xeon).", "HSE06 bands of the doped cell in VASP (64 atoms): 1,669 s on 32 vCPUs (AMD EPYC).", "HSE06 bands of the undoped cell in VASP (64 atoms): 1,573 s on 32 vCPUs (AMD EPYC).", "HSE06 bands of the undoped cell with carriers in a uniform background in VASP (64 atoms): 1,330 s on 32 vCPUs (AMD EPYC)."]}